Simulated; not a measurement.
{"formula": "CsMnCl4", "space_group": "C2/m", "property": "magnetic ground state among collinear orders", "method": {"name": "r²SCAN+U+rVV10 (U = 1.7 eV on Mn)", "program": "dft", "known_error": "On oxides and halides with a U in our tests, it told rightly whether a magnet has a net moment or is an antiferromagnet in 158 of 184, missed measured ordered moments by 0.3 μB on average, and gave an order to 10 of 11 that really have none. Its competing phases and elements may have used any of our builds. Put on one zero, their energies agreed within 0.13 meV per atom in nine of ten, but about one magnetic run in fifty ended in another state."}, "notes": ["The moments are spins alone, and a site's is that within a sphere whose radius is about 0.4 of its atom's shortest bond.", "A label such as Cl2 counts that element's sites, in the structure's order.", "In our tests on five chlorides and bromides, the gap in r²SCAN with a U was up to 1.5 eV too narrow."], "caution": "Some of these results are doubtful; see the notes after them.", "values": {"magnetic_order": "antiferromagnetic", "kind_of_order_is_decided_in_this_method": true, "net_moment_μB_per_formula_unit": 0.0, "site_moments_μB": {"Mn": [3.65, -3.65], "Cl2": [0.08, -0.08], "Cl3": [0.03, -0.03]}, "list_of_orders": [{"order": "the ground state's order (spins opposed in all of the Mn–Mn pairs at 3.57 Å, all at 5.46 Å, all at 6.80 Å and half at 7.07 Å)", "energy_meV_per_magnetic_atom": -5.8}, {"order": "spins opposed in all of the Mn–Mn pairs at 3.57 Å, none at 5.46 Å, all at 6.80 Å and half at 7.07 Å", "energy_meV_per_magnetic_atom": -5.7}, {"order": "spins opposed in all of the Mn–Mn pairs at 3.57 Å, none at 5.46 Å, none at 6.80 Å and 1/3 at 7.07 Å", "energy_meV_per_magnetic_atom": -5.4}, {"order": "spins opposed in all of the Mn–Mn pairs at 3.57 Å, all at 5.46 Å, none at 6.80 Å and 2/3 at 7.07 Å", "energy_meV_per_magnetic_atom": -5.3}, {"order": "parallel spins", "energy_meV_per_magnetic_atom": 0}]}, "structure": {"cell": {"a": 12.384, "b": 6.802, "c": 9.014, "beta": 110.59}, "sites": [["Cs", "4i", 0.172, 0, 0.7472], ["Mn", "4i", 0.489, 0, 0.7974], ["Cl", "4g", 0, 0.2693, 0], ["Cl", "4i", 0.3137, 0, 0.1667], ["Cl", "8j", 0.0948, 0.2641, 0.377]], "relaxed_in": "r²SCAN+U+rVV10 (U = 1.7 eV on Mn)", "starting_structure": "a calculated one from the Alexandria database"}, "ground_state": {"method": "r²SCAN+U+rVV10", "program": "dft", "energy_above_hull_meV_per_atom": 91}, "notes_on_the_results": {"notes": ["By their coarse meshes of k-points, the list's energies can be several meV off.", "Another structure of this formula, one built by analogy with a form of CsFeCl₄, in space group Pnma, lies 18 meV per atom below the crystal.", "Spins are opposed in all of the Mn–Mn pairs at 3.57 Å.", "This is the lowest state found from 17 collinear starts. The list's distances and energies, per Mn, are from rougher runs with fewer k-points, on the structure relaxed from parallel spins. With the full k-points, and relaxed only where that promised a gain, this state lies 5.8 meV per Mn below parallel spins. Relaxing this order promised next to no gain, so its structure is the one to which the parallel start relaxed. The list leaves out further states, from −4.6 up.", "The electrons with a U may settle in several states, and this is the lowest that a search found in this cell."]}}